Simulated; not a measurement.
{"formula": "Mg3Au4Ga2", "space_group": "C2/m", "property": "Mössbauer parameters", "of": {"nucleus": "197Au"}, "method": {"name": "r²SCAN", "program": "dft", "known_error": "Those of linear gold(I) were 11 to 38% too small, and those of square-planar gold(III) up to 1.9 mm/s off, most of all where the measured one is near zero."}, "notes": ["Spin–orbit coupling is left out, which can move the gradients at and beside Au. In our tests it moved some heavy elements' by next to nothing, and Bi's in Bi₂Se₃ by over half.", "The line was fitted to shifts from −1.47 to +2.45 mm/s, so one outside that range may be further off."], "caution": "Some of these results are doubtful; see the notes after them.", "structure": {"cell": {"a": 7.97, "b": 4.571, "c": 9.114, "beta": 101.89}, "sites": [["Mg", "2a", 0, 0, 0], ["Mg", "4i", 0.3861, 0, 0.2218], ["Au", "4i", 0.075, 0, 0.3317], ["Au", "4i", 0.3086, 0, 0.9084], ["Ga", "4i", 0.2418, 0, 0.6069]], "relaxed_in": "r²SCAN", "starting_structure": "a calculated one from the Alexandria database"}, "values": {"sites": {"Au1": {"isomer_shift_mm_per_s": null, "quadrupole_splitting_mm_per_s": 1.11, "Vzz_1e21_V_per_m2": 9.56, "asymmetry": 0.77, "Vzz_axis": "at 45° to its shortest bond (to Ga)"}, "Au2": {"isomer_shift_mm_per_s": null, "quadrupole_splitting_mm_per_s": -0.18, "Vzz_1e21_V_per_m2": -1.58, "asymmetry": 0.67, "Vzz_axis": "at 14° to its shortest bond (to Ga)"}}}, "ground_state": {"method": "r²SCAN", "program": "dft", "energy_above_hull_meV_per_atom": 33, "magnetic_order": "none"}, "notes_on_the_results": {"notes": ["The parameters are for atoms at rest. Velocities are for the γ ray of 77.3 keV. The splitting has the sign of eQVzz, for the ground level's tabulated quadrupole moment Q of +547 mb (Stone, IAEA, INDC(NDS)-0833, 2021). A site's number counts its element's sites in the structure's order.", "At Au1 the isomer shift comes out as +4.42 mm/s.", "At Au2 the isomer shift comes out as +3.99 mm/s.", "At Au2, a coarser mesh of k-points changes the quadrupole splitting by 0.03 mm/s.", "By Löwdin's projections in the DFT code, Au1's d orbitals hold 9.68 electrons, and dxy + dx²−y² − (dxz + dyz)/2 − dz² is −0.03, with z along the axis of Vzz; Au2's d orbitals hold 9.80 electrons, and dxy + dx²−y² − (dxz + dyz)/2 − dz² is +0.03, with z along the axis of Vzz. These counts move charge from anions to cations, so they compare only between sites with like neighbours, and to about 0.03 electron. A positive imbalance makes Vzz more positive, but uneven p orbitals, which aren't counted, often outweigh it.", "The isomer shift is against a source in Pt, from the density at the nucleus by a straight line that is fitted to the measured shifts of 12 sites. It misses those by nearly a fifth of their range, so the shift isn't given as a value."]}, "run_times": {"this_property": ["r²SCAN single point with electric field gradients (9 atoms, 2,592 k-points): 62 s on 16 vCPUs (Intel Xeon).", "r²SCAN single point with electric field gradients on a coarser k-mesh as a check (9 atoms, 1,176 k-points): 3.7 min on 4 vCPUs (Intel Xeon).", "r²SCAN single point (9 atoms, 576 k-points): 15 s on 16 vCPUs (AMD EPYC).", "Together these used 35 vCPU-minutes."]}}